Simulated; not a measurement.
{"formula": "Sc5Ir2Ga5", "space_group": "Immm", "property": "orbital make-up of the electronic states", "method": {"name": "r²SCAN, with Löwdin's projections of the states", "program": "our DFT code", "known_error": "In our tests on 61 crystals, our DFT code and VASP agreed within 0.05 eV on a centre and 1 point on a share nine times in ten, but another choice of orbitals often changes a share by 10 to 60% of itself, and typically moves a centre by 0.1 eV, or by 0.3 for an early metal's d and 0.7 for a metal's p."}, "notes": ["Our DFT code projects the states on free atoms' orbitals, made orthogonal by Löwdin's method, and our own script averages over energy, so counts and shares are approximate.", "A shell's centre is the mean energy of the middle 80% of its filled states, over all its element's atoms, and its marks are the means around their 10% and 90% points. Its count includes its share of the bonds, so a formally empty shell has one too.", "Energies are from the Fermi level, and states are counted down to −12 eV, or −17 for Sc 3d, Ga 4s and Ga 4p. A shell may have gaps between its marks, so its centre is a mean and needn't be a level. Weight in a distant band can pull a mark far out, and the centre too.", "Densities of states are of both spins, and are converged to about 5%, except beside narrow peaks and in dips. Those at the Fermi level are averaged over about 0.1 eV, so beside a steep edge they take in its tail.", "The rest of the states lies in shells that aren't named, such as most elements' outer s, or in no orbital, as between the atoms. Most metals' empty p shells aren't projected on, so their neighbours' counts and shares take in part of that weight.", "The d shell of Sc is wide enough to take in part of the neighbours' states, so its weight in the filled states and at the Fermi level can be too high.", "These states are calculated without spin–orbit coupling, which would split Ir 5d."], "structure": {"cell": {"a": 4.406, "b": 8.71, "c": 11.279}, "sites": [["Sc", "2a", 0, 0, 0], ["Sc", "8l", 0, 0.3125, 0.1475], ["Ir", "4j", 0.5, 0, 0.1568], ["Ga", "2c", 0.5, 0.5, 0], ["Ga", "4h", 0, 0.2901, 0.5], ["Ga", "4i", 0, 0, 0.2605]], "relaxed_in": "r²SCAN", "starting_structure": "a calculated one from the Alexandria database"}, "values": {"filled_shells": {"Sc 3d": {"electrons_per_atom": 1.8, "centre_eV": -1.89, "lower_mark_eV": -5.6, "upper_mark_eV": -0.2}, "Ir 5d": {"electrons_per_atom": 8.0, "centre_eV": -3.2, "lower_mark_eV": -4.8, "upper_mark_eV": -1.7}, "Ga 4s": {"electrons_per_atom": 1.2, "centre_eV": -7.01, "lower_mark_eV": -9.2, "upper_mark_eV": -2.6}, "Ga 4p": {"electrons_per_atom": 2.5, "centre_eV": -3.05, "lower_mark_eV": -6.7, "upper_mark_eV": -0.8}}, "states_at_the_fermi_level_per_eV_per_atom": 0.61, "mean_states_per_eV_per_atom_in_ranges_from_the_fermi_level": {"−1.5 to 0 eV": 0.52, "−0.3 to 0 eV": 0.52, "0 to 0.3 eV": 0.55, "0 to 1.5 eV": 0.59}, "shares_at_the_fermi_level_percent": {"Sc 3d": 56, "Ga 4p": 23, "Ir 5d": 13, "Ga 4s": 2, "the rest": 6}, "states_at_the_fermi_level_per_eV_per_atom_of_its_element": {"Sc 3d": 0.81, "Ir 5d": 0.49, "Ga 4s": 0.025, "Ga 4p": 0.34}}, "ground_state": {"method": "r²SCAN", "program": "our DFT code", "energy_above_hull_meV_per_atom": 36, "magnetic_order": "none"}, "notes_on_the_results": {"notes": ["Within 1.5 eV of the Fermi level the density of states, per eV and atom and averaged over about 0.1 eV, is highest (0.83) at +1.20 eV. Within 1.5 eV of the Fermi level it is lowest (0.36) at −0.55 eV."]}, "run_times": {"this_property": ["Our DFT code, r²SCAN single point with density of states (12 atoms, 9×9×9 k-mesh, 17×17×17 k-mesh for the density of states): 62 s on 16 vCPUs (AMD EPYC)."]}}